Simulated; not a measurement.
{"formula": "CoPt3", "space_group": "Imm2", "property": "relaxed structure and formation energy", "method": {"name": "r²SCAN", "program": "our DFT code", "known_error": "On magnetic metals in our tests, it missed measured formation enthalpies by 0.08 eV per atom and volumes by 2% on average. Its competing phases and elements may have used any of our builds. Put on one zero, their energies agreed within 0.13 meV per atom in nine of ten, but about one magnetic run in fifty ended in another state."}, "notes": ["A learned potential took the relaxation's first steps, and DFT finished it. No distortion of lower symmetry was looked for, except any that an order of spins or orbitals brings, so the crystal may be unstable against one.", "The values with spin–orbit coupling rest on a further run, with no atom moved and the spins started along c. All the others leave it out. In our tests on six compounds, our DFT code and VASP differed by 0.01 eV per atom on average in the coupling's effect on the formation energy.", "The hull is built from a list of measured and predicted phases of these elements, in the same method. Most of those were relaxed by a learned potential and then loosely by DFT, which in a few left the potential's cell as it was.", "In our tests the cohesive energies of 22 transition metals missed by 0.4 eV per atom on average, and a compound carries its elements' errors in proportion.", "The states at the Fermi level are averaged over about 0.1 eV.", "A label such as Pt1 counts that element's sites, in the structure's order.", "The formation energy is relative to ferromagnetic fcc Co (lower in r²SCAN than its usual form) and fcc Pt.", "r²SCAN puts the magnetic metals Cr, Fe and Co too low in energy beside many of their compounds, so one that has been made can seem unstable, most of all where that element is among its competing phases. In our tests, the formation energies of CoSb, Co₂P, Zr₂Co, HfCo₂, FeGe, FeSi and Cr₃Si lay about 0.1 to 0.2 eV per atom above measured ones, but those of Pt's alloys with Cr or Fe (CrPt₃, FePt, FePt₃ and Fe₃Pt) lay about as far below.", "r²SCAN can give a metal moments that are too large, or that the real one lacks, and can choose the wrong order."], "caution": "Some of these results are doubtful; see the notes after them.", "values": {"formation_energy_eV_per_atom": -0.039, "energy_above_hull_meV_per_atom": 95, "cohesive_energy_eV_per_atom": 5.48, "band_gap_eV": 0.0, "states_at_fermi_level_per_eV_per_atom": 0.98, "unenhanced_sommerfeld_coefficient_mJ_per_K2_per_mol_of_atoms": 2.32, "density_g_per_cm3": 18.35, "volume_Å3_per_atom": 14.58, "magnetic_order": "ferromagnetic", "kind_of_order_is_decided_in_this_method": false, "net_moment_μB_per_formula_unit": 3.36, "formation_energy_with_spin_orbit_eV_per_atom": -0.027, "band_gap_with_spin_orbit_eV": 0.0, "states_at_fermi_level_with_spin_orbit_per_eV_per_atom": 1.03, "dimensions_of_bonding": 3, "is_polar": true, "nearest_neighbours_Å": {"Co–Pt": 2.68}, "neighbours": {"Co": "10 Pt at 2.68 to 2.82 Å and 2 Co at 2.73 Å [anticuboctahedron]", "Pt1": "4 Co (2 at 2.68 and 2 at 2.79 Å) and 8 Pt (4 at 2.73 and 4 at 2.79 Å) [anticuboctahedron]", "Pt2": "3 Co (2 at 2.69 and 1 at 2.82 Å) and 9 Pt (3 at 2.73, 4 at 2.74 and 2 at 2.79 Å) [anticuboctahedron]"}, "lowest_mixture_of_other_formulas": [{"formula": "Co2Pt7", "space_group": "Fmmm", "share_of_atoms": 0.75, "formation_energy_eV_per_atom": -0.123, "structure_is_by_analogy": true}, {"formula": "CoPt2", "space_group": "I4/mmm", "share_of_atoms": 0.25, "formation_energy_eV_per_atom": -0.152, "structure_is_from": "Alexandria"}], "energy_above_that_mixture_meV_per_atom": 91}, "measured": ["Measured on Co0.25Pt0.75 (Pm-3m): saturation moment per atom 0.7 μB.", "Measured on Co0.25Pt0.75 (Pm-3m): saturation moment per atom 0.61 μB.", "Measured on CoPt3 (Pm-3m): volume 14.06 Å³/atom (diffraction)."], "structure": {"cell": {"a": 2.733, "b": 9.008, "c": 4.737}, "sites": [["Co", "2a", 0, 0, 0], ["Pt", "2b", 0, 0.5, 0.0134], ["Pt", "4d", 0, 0.2585, 0.6649]], "relaxed_in": "r²SCAN", "before_relaxation": {"source": "a calculated one from the Alexandria database", "space_group": "Imm2", "cell": {"a": 2.754, "b": 9.047, "c": 4.746}, "sites": [["Co", "2a", 0, 0, 0], ["Pt", "2b", 0, 0.5, 0.0124], ["Pt", "4d", 0, 0.2581, 0.6593]]}}, "notes_on_the_results": {"notes": ["Opposed spins lay about as low or lower in the rougher runs, and that order may not have been relaxed in the structure by which parallel spins then gained, so the kind of order isn't decided.", "The crystal lies 95 meV per atom above another structure of this formula, a measured one (COD 1524398) in space group Pm-3m. That structure has a formation energy of −0.134 eV per atom and 14.5 Å³ per atom, and is listed with 4 atoms in its primitive cell. On its own mesh of k-points, that structure's gap is zero in r²SCAN."]}, "run_times": {"relaxation_and_ground_state": ["The learned potential PET-OMat, first guess at the structure, which DFT may not use (4 atoms): 8 s on 4 vCPUs (AMD EPYC).", "Our DFT code, r²SCAN single point, 3 runs: from 10 s (4 atoms, 160 k-points, spin-polarised) to 58 s (8 atoms, 256 k-points, spin-polarised, light settings) on 4 vCPUs (Intel Xeon), summing to 78 s.", "Our DFT code, r²SCAN single point, 9 runs (spin-polarised): from 23 s (8 atoms, 384 k-points, light settings) to 79 s (8 atoms, 756 k-points) on 16 vCPUs (Intel Xeon), summing to 7.3 min.", "Our DFT code, r²SCAN relaxation, 3 runs (spin-polarised): from 71 s (4 atoms, 648 k-points, 5 steps) to 11 min (4 atoms, 3,645 k-points, 9 steps) on 16 vCPUs (Intel Xeon), summing to 14 min.", "Our DFT code, r²SCAN single point, 5 runs (spin-polarised, light settings): from 58 s (4 atoms, 512 k-points) to 1.7 min (8 atoms, 270 k-points) on 4 vCPUs (Intel Xeon), summing to 6.1 min.", "Our DFT code, r²SCAN relaxation, 3 runs (8 atoms, spin-polarised): from 42 s (400 k-points, 6 steps) to 2.1 min (756 k-points, 5 steps) on 16 vCPUs (Intel Xeon), summing to 3.9 min.", "Our DFT code, r²SCAN single point with band energies, 2 runs (4 atoms, 3,645 k-points, bands at 493 k-points, spin-polarised): 74 to 93 s each on 16 vCPUs (Intel Xeon).", "Our DFT code, r²SCAN single point with density of states (4 atoms, 2,916 k-points, spin-polarised): 88 s on 16 vCPUs (Intel Xeon).", "Our DFT code, r²SCAN+SOC single point with density of states (4 atoms, 2,916 k-points): 2.9 min on 16 vCPUs (Intel Xeon).", "Together these used 9.1 vCPU-hours."]}}